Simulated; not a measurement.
{"material": "P6₃/mmc Ti(10-10) on Fm-3m NbC(100)", "family": "joints between two conductors", "design": {"substrate": "NbC", "film": "Ti", "fit": 1}, "method": "One abrupt interface between two stoichiometric slabs in vacuum, at 0 K, with the film strained to the substrate. Indices are on the axes of each space group's standard setting. Each crystal was relaxed beforehand in r²SCAN+rVV10 in VASP. The learned potential PET-MAD ranked its faces and endings, and with D3 chose the arrangement, and but for magnetic metals and some other magnets set the film's thinning and inner displacements and each slab's far face, which DFT holds as they are. r²SCAN+rVV10 in our DFT code (PAW, 480 eV, dipole correction) relaxed up to 6 Å on each side of the interface, and the same atoms of each slab alone, for up to three pairs of endings. The values are those of the pair with the highest work of separation less the cost of its two cuts, which is the potential's less what the bare slabs gain in DFT.", "check_against_measurements": {"summary": "The works were compared with published values for 30 pairs. The 6 pairs of solid elements, whose values rest on estimated surface energies, were 0.27 J/m² off (root mean square), but the 24 of a metal on a carbide, nitride or boride, mostly measured as liquid drops and then raised by 28% (the median by which the solid metals' calculated surface energies exceed their liquids' measured surface tensions), were 1.3 J/m² too high on average, and their differences hardly beat predicting none (1.15 against 1.26 J/m²). The work functions of 41 faces, nearly all of elements, were 0.31 eV off, and 0.11 eV too low on average. Works between other compounds, and the distance, are unchecked. About a fifth of the library was added after this comparison: most of its magnets, ordered alloys and semimetals, every crystal of over 24 atoms, and those with Pr, Nd or a noble gas.", "properties": {"work of separation": {"bar": "missed, with an error in a change of 1.18 J/m², against a bar of 0.45 and 1.44 for predicting no change", "least_change_taken_as_resolved": "1.45 J/m²"}, "contact potential": {"bar": "missed, with an error in a change of 0.41 eV, against a bar of 0.30 and 0.82 for predicting no change", "least_change_taken_as_resolved": "0.45 eV"}}}, "warnings": ["Nothing tests how far the two crystals would react in time, or whether this interface could be grown. Other faces, endings or oxygen contents can give very different values."], "substrate": {"formula": "NbC", "space_group": "Fm-3m", "lattice_lengths_A": [4.475, 4.475, 4.475], "face": "(100)", "cells_in_the_ending": 1, "outer_planes_before_relaxing": "NbC, NbC at 2.2 Å", "on_the_relaxed_bare_face": "each element's outermost atom lies at a depth of 0.0 Å for C and 0.2 Å for Nb", "bare_work_function_eV": 3.65}, "film": {"formula": "Ti", "space_group": "P6_3/mmc", "lattice_lengths_A": [2.93, 2.93, 4.638], "face": "(10-10)", "cells_in_the_ending": 1, "outer_planes_before_relaxing": "Ti, Ti at 0.8 Å, Ti at 2.5 Å", "note": "The lattice lengths are the unstrained crystal's, and the bare levels the strained film's.", "bare_work_function_eV": 3.93}, "fit": "3 cells of Ti(10-10) on 4 of NbC(100), with [0001] along [001], in 40.1 Å² and 78 atoms; the film is strained by +1.8% and −3.5% in the plane and +0.4% along its normal", "values": {"work_of_separation_J_per_m2": 3.63, "shortest_distance_across_A": 2.08, "contact_potential_eV": 0.28}, "standard_errors": {}, "definitions": {"work_of_separation_J_per_m2": "The energy to part the interface into two relaxed slabs, with the film still strained.", "shortest_distance_across_A": "The shortest distance between an atom of the substrate and one of the film.", "contact_potential_eV": "The film's work function less the substrate's, on the bare faces that join."}, "search": ["the learned potential PET-MAD, with D3's dispersion, relaxed 32 placings, and has a work of separation of 3.92 J/m² for this one", "NbC ends, before relaxing and in one cell of its face, in NbC, NbC at 2.2 Å", "Ti ends, before relaxing and in one cell of its face, in Ti, Ti at 0.8 Å, Ti at 2.5 Å"], "other_endings": [], "bonding": "shortest distance across 2.08 Å (Ti–C, the film's atom first); contacts within 1.17 times their covalent radii and 0.7 Å of both atoms' shortest: Ti–C 12.5 per nm² at 2.08–2.27 Å, Ti–Nb 7.5 per nm² at 2.64–2.93 Å", "structure": {"cell_A": [[3.164, 3.164, 0.0], [-6.329, 6.329, 0.0], [0.0, 0.0, 38.4]], "symbols": "Nb C Nb C Nb C Nb C Nb C Nb C Nb C Nb C Nb C Nb C Nb C Nb C Nb C Nb C Nb C Nb C Nb C Nb C Nb C Nb C Nb C Nb C Nb C Nb C Ti Ti Ti Ti Ti Ti Ti Ti Ti Ti Ti Ti Ti Ti Ti Ti Ti Ti Ti Ti Ti Ti Ti Ti Ti Ti Ti Ti Ti Ti", "substrate_atoms": 48, "positions_from_the_learned_potential_A": [[-1.58, 4.75, 7.42], [-3.16, 3.16, 7.21], [-3.16, 3.16, 9.54], [-1.58, 4.75, 9.49], [-1.58, 4.75, 11.74], [-3.16, 3.16, 11.74], [-3.17, 3.17, 13.97], [-1.58, 4.74, 13.96], [-1.58, 4.75, 16.17], [0.0, 6.32, 16.16], [-3.16, 3.16, 18.27], [-1.58, 4.75, 18.39], [-4.74, 4.75, 7.42], [-3.16, 6.33, 7.21], [-3.16, 6.33, 9.54], [-4.74, 4.75, 9.49], [-4.75, 4.75, 11.74], [-3.16, 6.33, 11.74], [-3.18, 6.35, 13.97], [-1.58, 7.91, 14.0], [-4.79, 4.8, 16.27], [-3.16, 6.33, 16.18], [-3.1, 6.27, 18.3], [-4.71, 4.72, 18.54], [-4.74, 7.91, 7.42], [-6.32, 6.33, 7.21], [-6.33, 6.33, 9.54], [-4.74, 7.91, 9.49], [-4.75, 7.91, 11.74], [-6.33, 6.33, 11.74], [-0.0, 0.0, 14.04], [-4.74, 7.91, 14.05], [1.58, 1.58, 16.35], [-3.16, 9.49, 16.39], [-0.0, 0.0, 18.67], [-4.75, 7.91, 18.78], [-1.58, 1.58, 7.42], [0.0, 3.16, 7.21], [0.0, 3.16, 9.54], [-1.58, 1.58, 9.49], [1.58, 4.75, 11.74], [0.0, 3.16, 11.74], [0.02, 3.15, 13.97], [-1.58, 1.58, 14.0], [-1.53, 1.54, 16.26], [0.0, 3.16, 16.18], [-0.06, 3.22, 18.3], [-1.61, 1.61, 18.54], [-3.15, 9.47, 31.19], [-3.68, 6.83, 30.41], [-2.1, 8.42, 28.76], [-2.62, 5.78, 27.98], [-3.15, 9.48, 26.26], [-3.68, 6.84, 25.44], [-2.01, 8.33, 23.75], [-2.66, 5.82, 22.83], [3.16, 3.16, 21.64], [-3.89, 7.05, 20.7], [1.07, 5.25, 31.19], [0.54, 2.61, 30.41], [2.12, 4.2, 28.76], [-4.73, 7.89, 27.98], [1.07, 5.26, 26.26], [0.54, 2.62, 25.44], [2.01, 4.31, 23.75], [-4.74, 7.9, 23.27], [1.21, 5.11, 20.66], [0.73, 2.43, 20.7], [-1.04, 7.36, 31.19], [-1.57, 4.72, 30.41], [0.01, 6.31, 28.76], [-0.51, 3.67, 27.98], [-1.04, 7.37, 26.26], [-1.57, 4.73, 25.44], [-0.0, 6.32, 23.42], [-0.49, 3.65, 22.84], [-1.21, 7.54, 20.66], [-1.58, 4.74, 20.47]], "relaxed_positions_A": [[-1.58, 4.75, 7.42], [-3.16, 3.16, 7.21], [-3.16, 3.16, 9.54], [-1.58, 4.75, 9.49], [-1.58, 4.75, 11.74], [-3.16, 3.16, 11.74], [-3.16, 3.16, 14.01], [-1.58, 4.75, 13.96], [-1.58, 4.75, 16.19], [0.0, 6.33, 16.18], [-3.16, 3.16, 18.28], [-1.58, 4.75, 18.45], [-4.74, 4.75, 7.42], [-3.16, 6.33, 7.21], [-3.16, 6.33, 9.54], [-4.74, 4.75, 9.49], [-4.75, 4.75, 11.74], [-3.16, 6.33, 11.74], [-3.17, 6.34, 14.02], [-1.59, 7.91, 13.98], [-4.79, 4.79, 16.25], [-3.17, 6.34, 16.21], [-3.11, 6.27, 18.31], [-4.72, 4.72, 18.57], [-4.74, 7.91, 7.42], [-6.32, 6.33, 7.21], [-6.33, 6.33, 9.54], [-4.74, 7.91, 9.49], [-4.75, 7.91, 11.74], [-6.33, 6.33, 11.74], [-0.0, -0.0, 14.01], [-4.75, 7.91, 14.0], [1.58, 1.58, 16.23], [-3.16, 9.49, 16.35], [-0.0, -0.0, 18.69], [-4.75, 7.91, 18.78], [-1.58, 1.58, 7.42], [0.0, 3.16, 7.21], [0.0, 3.16, 9.54], [-1.58, 1.58, 9.49], [1.58, 4.75, 11.74], [0.0, 3.16, 11.74], [0.01, 3.16, 14.02], [-1.58, 1.58, 13.98], [-1.54, 1.54, 16.25], [0.01, 3.16, 16.21], [-0.06, 3.22, 18.31], [-1.61, 1.61, 18.57], [-3.16, 9.48, 31.28], [-3.69, 6.84, 30.49], [-2.11, 8.43, 28.85], [-2.63, 5.79, 28.07], [-3.16, 9.49, 26.35], [-3.69, 6.85, 25.53], [-2.06, 8.38, 23.81], [-2.67, 5.83, 22.88], [3.16, 3.16, 21.62], [-3.9, 7.06, 20.71], [1.06, 5.26, 31.28], [0.53, 2.62, 30.49], [2.11, 4.21, 28.85], [-4.74, 7.9, 28.07], [1.06, 5.27, 26.35], [0.53, 2.63, 25.53], [2.05, 4.27, 23.81], [-4.75, 7.91, 23.24], [1.22, 5.11, 20.7], [0.73, 2.43, 20.71], [-1.05, 7.37, 31.28], [-1.58, 4.73, 30.49], [-0.0, 6.32, 28.85], [-0.52, 3.68, 28.07], [-1.05, 7.38, 26.35], [-1.58, 4.74, 25.53], [-0.0, 6.33, 23.55], [-0.5, 3.66, 22.89], [-1.22, 7.55, 20.7], [-1.58, 4.75, 20.52]], "largest_force_eV_per_A": 0.073}, "run_times": ["structure search with the learned potential PET-MAD and D3 (78 atoms): 73 s on 16 vCPUs (Intel Xeon).", "r²SCAN+rVV10 relaxation of a slab in our DFT code, 3 runs (30 to 78 atoms): 44 to 247 s each on 16 vCPUs (AMD EPYC).", "r²SCAN+rVV10 single point of a slab in our DFT code, 3 runs (30 to 78 atoms): 33 to 111 s each on 16 vCPUs (AMD EPYC, Intel Xeon)."]}